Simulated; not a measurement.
{"series": "added Cl, on Si(111), with one Cl on each top Si atom", "what_changes": "the coverage", "about": "These values are gathered from the members' own records, and the series may have further members that aren't given here. A pair of members is compared in the methods that have both. The methods disagree on it if two put it in opposite orders, each by more than any stated margin, and it's otherwise too close to tell if one is within that margin. Signs are counted likewise. A percentage is null where the mean size is within the margin. Agreement between methods doesn't show that they're right.", "quantities": [{"quantity": "the mean energy of 1/2 Cl₂(g) → Cl(surface), in eV", "methods_and_checks": ["r²SCAN+rVV10, on the lowest structures that a search on learned potentials and DFT's relaxations found. A mean or a change counts from the starting surface. RPBE, rev-vdW-DF2 and HSE06 are single points on the r²SCAN+rVV10 structures and lattice, and of those only rev-vdW-DF2 has dispersion. The cell keeps the untreated lattice, so a modified layer can be strained. Energies have no zero-point, thermal or spin–orbit terms, and none is a barrier. Against measurements, r²SCAN+rVV10 overbound atoms on metals by a mean 12% of their bonds (28% for halogens), where RPBE erred by 5%, and its shifts of levels were off by 38%. Both missed our marks. No binding energy was checked on a semiconductor."], "members": [{"member": "1.7 per nm², or 2/9 for each (1×1) cell of the unreconstructed face", "note": "Back bonds broken in the cell: 1. Added atoms that lie beneath a neighbour: 0. Atoms other than H, N, O, S and halogens that lie over 1.2 Å from the starting places that they best match: 1 Si (up to 1.9 Å; 1 lifted by over 1.5 Å, and at most 1.9).", "r²SCAN+rVV10": -0.44, "RPBE": 0.12, "rev-vdW-DF2": -0.41, "HSE06": -0.16}, {"member": "3.5 per nm², or 4/9 for each (1×1) cell of the unreconstructed face", "note": "Back bonds broken in the cell: 3. Added atoms that lie beneath a neighbour: 0. Atoms other than H, N, O, S and halogens that lie over 1.2 Å from the starting places that they best match: 2 Si (up to 4.9 Å; 2 lifted by over 1.5 Å, and at most 3.9).", "r²SCAN+rVV10": -0.82, "RPBE": -0.45, "rev-vdW-DF2": -0.78, "HSE06": -0.57}, {"member": "5.2 per nm², or 2/3 for each (1×1) cell of the unreconstructed face", "note": "Back bonds broken in the cell: 18. Added atoms that lie beneath a neighbour: 0. Atoms other than H, N, O, S and halogens that lie over 1.2 Å from the starting places that they best match: 9 Si (up to 4.6 Å; 6 lifted by over 1.5 Å, and at most 3.4). With so many moved, another matching of the atoms could give far fewer broken and new bonds. New bonds among the surface's own atoms: 15 Si–Si.", "r²SCAN+rVV10": -1.27, "RPBE": -0.98, "rev-vdW-DF2": -1.17, "HSE06": -1.1}, {"member": "6.9 per nm², or 8/9 for each (1×1) cell of the unreconstructed face", "note": "Back bonds broken in the cell: 18. Added atoms that lie beneath a neighbour: 1. Atoms other than H, N, O, S and halogens that lie over 1.2 Å from the starting places that they best match: 9 Si (up to 5.4 Å; 6 lifted by over 1.5 Å, and at most 4.6). With so many moved, another matching of the atoms could give far fewer broken and new bonds. New bonds among the surface's own atoms: 14 Si–Si.", "r²SCAN+rVV10": -1.37, "RPBE": -1.07, "rev-vdW-DF2": -1.26, "HSE06": -1.19}, {"member": "10.4 per nm², or 4/3 for each (1×1) cell of the unreconstructed face", "note": "Back bonds broken in the cell: 9. Added atoms that lie beneath a neighbour: 0. Atoms other than H, N, O, S and halogens that lie over 1.2 Å from the starting places that they best match: 15 Si (up to 6.8 Å; 12 lifted by over 1.5 Å, and at most 5.7). With so many moved, another matching of the atoms could give far fewer broken and new bonds. New bonds among the surface's own atoms: 3 Si–Si.", "r²SCAN+rVV10": -1.49, "RPBE": -1.22, "rev-vdW-DF2": -1.37, "HSE06": -1.35}], "agreement": {"margin": 0.03, "all methods": {"on_each_member's_sign": {"agree": 4, "disagree": 1}, "on_each_pair's_order": {"agree": 10, "disagree": 0}}, "RPBE against r²SCAN+rVV10": {"on_each_member's_sign": {"agree": 4, "disagree": 1}, "on_each_pair's_order": {"agree": 10, "disagree": 0}, "mean_difference": 0.358, "mean_absolute_difference_as_percent_of_the_mean_size": 33.2, "mean_absolute_difference_in_changes_between_members_as_percent_of_their_mean_size": 24.9}, "rev-vdW-DF2 against r²SCAN+rVV10": {"on_each_member's_sign": {"agree": 5, "disagree": 0}, "on_each_pair's_order": {"agree": 10, "disagree": 0}, "mean_difference": 0.08, "mean_absolute_difference_as_percent_of_the_mean_size": 7.4, "mean_absolute_difference_in_changes_between_members_as_percent_of_their_mean_size": 9.4}, "HSE06 against r²SCAN+rVV10": {"on_each_member's_sign": {"agree": 5, "disagree": 0}, "on_each_pair's_order": {"agree": 10, "disagree": 0}, "mean_difference": 0.204, "mean_absolute_difference_as_percent_of_the_mean_size": 18.9, "mean_absolute_difference_in_changes_between_members_as_percent_of_their_mean_size": 13.6}}}, {"quantity": "the rise of the vacuum level over the slab's inside, in eV", "methods_and_checks": ["r²SCAN+rVV10, on the lowest structures that a search on learned potentials and DFT's relaxations found. A mean or a change counts from the starting surface. RPBE, rev-vdW-DF2 and HSE06 are single points on the r²SCAN+rVV10 structures and lattice, and of those only rev-vdW-DF2 has dispersion. The cell keeps the untreated lattice, so a modified layer can be strained. Energies have no zero-point, thermal or spin–orbit terms, and none is a barrier. Against measurements, r²SCAN+rVV10 overbound atoms on metals by a mean 12% of their bonds (28% for halogens), where RPBE erred by 5%, and its shifts of levels were off by 38%. Both missed our marks. No binding energy was checked on a semiconductor. A rebuilt layer's shift of levels depends on the structure that its search ended in, which all the methods share. In 76 such layers a second search moved it by a mean 22% (0.24 eV) in r²SCAN+rVV10, and by up to 2 eV, with a change of sign. It moved 78 plain overlayers' shifts by a mean 4%, and seven of those by 0.05 to 0.5 eV."], "members": [{"member": "1.7 per nm², or 2/9 for each (1×1) cell of the unreconstructed face", "r²SCAN+rVV10": 0.19, "RPBE": 0.16, "rev-vdW-DF2": 0.17, "HSE06": 0.2}, {"member": "3.5 per nm², or 4/9 for each (1×1) cell of the unreconstructed face", "r²SCAN+rVV10": 0.22, "RPBE": 0.22, "rev-vdW-DF2": 0.22, "HSE06": 0.24}, {"member": "5.2 per nm², or 2/3 for each (1×1) cell of the unreconstructed face", "r²SCAN+rVV10": -0.02, "RPBE": 0.0, "rev-vdW-DF2": -0.01, "HSE06": -0.01}, {"member": "6.9 per nm², or 8/9 for each (1×1) cell of the unreconstructed face", "r²SCAN+rVV10": -0.07, "RPBE": -0.05, "rev-vdW-DF2": -0.06, "HSE06": -0.06}, {"member": "10.4 per nm², or 4/3 for each (1×1) cell of the unreconstructed face", "r²SCAN+rVV10": 0.19, "RPBE": 0.2, "rev-vdW-DF2": 0.19, "HSE06": 0.23}], "agreement": {"margin": 0.03, "all methods": {"on_each_member's_sign": {"agree": 4, "disagree": 0, "too_close_to_tell": 1}, "on_each_pair's_order": {"agree": 7, "disagree": 0, "too_close_to_tell": 3}}, "RPBE against r²SCAN+rVV10": {"on_each_member's_sign": {"agree": 4, "disagree": 0, "too_close_to_tell": 1}, "on_each_pair's_order": {"agree": 7, "disagree": 0, "too_close_to_tell": 3}, "mean_difference": 0.004, "mean_absolute_difference_as_percent_of_the_mean_size": 11.6, "mean_absolute_difference_in_changes_between_members_as_percent_of_their_mean_size": 15.2}, "rev-vdW-DF2 against r²SCAN+rVV10": {"on_each_member's_sign": {"agree": 4, "disagree": 0, "too_close_to_tell": 1}, "on_each_pair's_order": {"agree": 7, "disagree": 0, "too_close_to_tell": 3}, "mean_difference": 0.0, "mean_absolute_difference_as_percent_of_the_mean_size": 5.8, "mean_absolute_difference_in_changes_between_members_as_percent_of_their_mean_size": 8.9}, "HSE06 against r²SCAN+rVV10": {"on_each_member's_sign": {"agree": 4, "disagree": 0, "too_close_to_tell": 1}, "on_each_pair's_order": {"agree": 7, "disagree": 0, "too_close_to_tell": 3}, "mean_difference": 0.018, "mean_absolute_difference_as_percent_of_the_mean_size": 13.0, "mean_absolute_difference_in_changes_between_members_as_percent_of_their_mean_size": 8.9}}}, {"quantity": "the energy to take off SiCl₂(g), in eV", "methods_and_checks": ["r²SCAN+rVV10. Each value is one local removal from the lowest structure that a search found, with ligands from within 5 Å. What stays behind was only relaxed, so a value is an upper bound, and can jump by several eV between members with the atom that was within reach and how well its hole heals. All the methods share those structures, so their agreement doesn't make such a jump a trend in etching. None has been checked against a measurement. RPBE, rev-vdW-DF2 and HSE06 are single points on the r²SCAN+rVV10 structures and lattice, and of those only rev-vdW-DF2 has dispersion. The cell keeps the untreated lattice, so a modified layer can be strained. Energies have no zero-point, thermal or spin–orbit terms, and none is a barrier."], "members": [{"member": "1.7 per nm², or 2/9 for each (1×1) cell of the unreconstructed face", "note": "Bonds cut: 3 Si–Si and 1 Si–Cl. It had 1 of its 2 ligands, and took 1 from other atoms.", "r²SCAN+rVV10": 1.87, "RPBE": 0.26, "rev-vdW-DF2": 1.48, "HSE06": 1.33}, {"member": "3.5 per nm², or 4/9 for each (1×1) cell of the unreconstructed face", "note": "Bonds cut: 1 Si–Si and 1 Si–Cl. It had 2 of its 2 ligands already.", "r²SCAN+rVV10": 1.83, "RPBE": 0.99, "rev-vdW-DF2": 1.53, "HSE06": 1.39}, {"member": "5.2 per nm², or 2/3 for each (1×1) cell of the unreconstructed face", "note": "Bonds cut: 2 Si–Si. It had 2 of its 2 ligands already.", "r²SCAN+rVV10": 3.49, "RPBE": 2.02, "rev-vdW-DF2": 2.93, "HSE06": 3.0}, {"member": "6.9 per nm², or 8/9 for each (1×1) cell of the unreconstructed face", "note": "Bonds cut: 1 Si–Si and 1 Si–Cl. It had 2 of its 2 ligands already.", "r²SCAN+rVV10": 1.73, "RPBE": 0.8, "rev-vdW-DF2": 1.45, "HSE06": 1.26}, {"member": "10.4 per nm², or 4/3 for each (1×1) cell of the unreconstructed face", "note": "Bonds cut: 2 Si–Si. It had 2 of its 2 ligands already.", "r²SCAN+rVV10": 3.56, "RPBE": 2.15, "rev-vdW-DF2": 2.99, "HSE06": 3.11}], "agreement": {"margin": 0.03, "all methods": {"on_each_member's_sign": {"agree": 5, "disagree": 0}, "on_each_pair's_order": {"agree": 8, "disagree": 2}}, "RPBE against r²SCAN+rVV10": {"on_each_member's_sign": {"agree": 5, "disagree": 0}, "on_each_pair's_order": {"agree": 8, "disagree": 2}, "mean_difference": -1.25, "mean_absolute_difference_as_percent_of_the_mean_size": 50.2, "mean_absolute_difference_in_changes_between_members_as_percent_of_their_mean_size": 39.1}, "rev-vdW-DF2 against r²SCAN+rVV10": {"on_each_member's_sign": {"agree": 5, "disagree": 0}, "on_each_pair's_order": {"agree": 8, "disagree": 1, "too_close_to_tell": 1}, "mean_difference": -0.42, "mean_absolute_difference_as_percent_of_the_mean_size": 16.8, "mean_absolute_difference_in_changes_between_members_as_percent_of_their_mean_size": 15.8}, "HSE06 against r²SCAN+rVV10": {"on_each_member's_sign": {"agree": 5, "disagree": 0}, "on_each_pair's_order": {"agree": 9, "disagree": 1}, "mean_difference": -0.478, "mean_absolute_difference_as_percent_of_the_mean_size": 19.2, "mean_absolute_difference_in_changes_between_members_as_percent_of_their_mean_size": 4.5}}}, {"quantity": "the energy to take off SiCl₄(g), in eV", "methods_and_checks": ["r²SCAN+rVV10. Each value is one local removal from the lowest structure that a search found, with ligands from within 5 Å. What stays behind was only relaxed, so a value is an upper bound, and can jump by several eV between members with the atom that was within reach and how well its hole heals. All the methods share those structures, so their agreement doesn't make such a jump a trend in etching. None has been checked against a measurement. RPBE, rev-vdW-DF2 and HSE06 are single points on the r²SCAN+rVV10 structures and lattice, and of those only rev-vdW-DF2 has dispersion. The cell keeps the untreated lattice, so a modified layer can be strained. Energies have no zero-point, thermal or spin–orbit terms, and none is a barrier."], "members": [{"member": "1.7 per nm², or 2/9 for each (1×1) cell of the unreconstructed face", "note": "Bonds cut: 3 Si–Si and 3 Si–Cl. It had 1 of its 4 ligands, and took 3 from other atoms. Its own record lists a doubt.", "r²SCAN+rVV10": 1.48, "RPBE": -0.61, "rev-vdW-DF2": 1.27, "HSE06": 0.84}, {"member": "3.5 per nm², or 4/9 for each (1×1) cell of the unreconstructed face", "note": "Bonds cut: 1 Si–Si and 1 Si–Cl. It had 3 of its 4 ligands, and took 1 from other atoms. With the rest in its lowest known form it would be -1.08 eV in r²SCAN+rVV10.", "r²SCAN+rVV10": 1.33, "RPBE": 0.05, "rev-vdW-DF2": 1.22, "HSE06": 0.67}, {"member": "5.2 per nm², or 2/3 for each (1×1) cell of the unreconstructed face", "note": "Bonds cut: 2 Si–Cl and 2 Si–Si. It had 2 of its 4 ligands, and took 2 from other atoms. With the rest in its lowest known form it would be 0.84 eV in r²SCAN+rVV10.", "r²SCAN+rVV10": 3.5, "RPBE": 1.78, "rev-vdW-DF2": 3.08, "HSE06": 2.82}, {"member": "6.9 per nm², or 8/9 for each (1×1) cell of the unreconstructed face", "note": "Bonds cut: 3 Si–Cl and 1 Si–Si. It had 3 of its 4 ligands, but by the net change it left 1 of those behind, and took 2 from other atoms. With the rest in its lowest known form it would be 1.47 eV in r²SCAN+rVV10.", "r²SCAN+rVV10": 1.68, "RPBE": 0.4, "rev-vdW-DF2": 1.65, "HSE06": 1.01}, {"member": "10.4 per nm², or 4/3 for each (1×1) cell of the unreconstructed face", "note": "Bonds cut: 2 Si–Cl and 2 Si–Si. It had 2 of its 4 ligands, and took 2 from other atoms.", "r²SCAN+rVV10": 3.83, "RPBE": 2.22, "rev-vdW-DF2": 3.45, "HSE06": 3.27}], "agreement": {"margin": 0.03, "all methods": {"on_each_member's_sign": {"agree": 4, "disagree": 1}, "on_each_pair's_order": {"agree": 9, "disagree": 1}}, "RPBE against r²SCAN+rVV10": {"on_each_member's_sign": {"agree": 4, "disagree": 1}, "on_each_pair's_order": {"agree": 9, "disagree": 1}, "mean_difference": -1.6, "mean_absolute_difference_as_percent_of_the_mean_size": 67.5, "mean_absolute_difference_in_changes_between_members_as_percent_of_their_mean_size": 29.3}, "rev-vdW-DF2 against r²SCAN+rVV10": {"on_each_member's_sign": {"agree": 5, "disagree": 0}, "on_each_pair's_order": {"agree": 10, "disagree": 0}, "mean_difference": -0.23, "mean_absolute_difference_as_percent_of_the_mean_size": 9.7, "mean_absolute_difference_in_changes_between_members_as_percent_of_their_mean_size": 15.0}, "HSE06 against r²SCAN+rVV10": {"on_each_member's_sign": {"agree": 5, "disagree": 0}, "on_each_pair's_order": {"agree": 10, "disagree": 0}, "mean_difference": -0.642, "mean_absolute_difference_as_percent_of_the_mean_size": 27.2, "mean_absolute_difference_in_changes_between_members_as_percent_of_their_mean_size": 3.8}}}, {"quantity": "the mean energy of 1/2 Cl₂(g) → Cl(surface), with the RPA, in eV", "methods_and_checks": ["r²SCAN+rVV10, as for the other mean energy. The RPA is exact exchange and the random-phase approximation's correlation on PBEsol's orbitals, in the DFT code, as single points without spin on the r²SCAN+rVV10 structures, and rSE adds renormalised single excitations. The slabs have one shifted k-point, or 2×2 where that needed a large correction, and 10 Å or more of vacuum, and the response a cutoff of 200 eV, with the DFT code's own corrections for the mesh and that cutoff. A 2×2 mesh moved three such energies by at most 2%, and six with large corrections by 1 to 22% (about 0.02 eV at most). 400 eV moved three on Si(100) by about 1%. These values haven't been checked against measurements."], "members": [{"member": "1.7 per nm², or 2/9 for each (1×1) cell of the unreconstructed face", "r²SCAN+rVV10": -0.44, "RPA": -0.29, "RPA+rSE": -0.5}, {"member": "3.5 per nm², or 4/9 for each (1×1) cell of the unreconstructed face", "r²SCAN+rVV10": -0.82, "RPA": -0.66, "RPA+rSE": -0.78}, {"member": "5.2 per nm², or 2/3 for each (1×1) cell of the unreconstructed face", "r²SCAN+rVV10": -1.27, "RPA": -1.1, "RPA+rSE": -1.19}, {"member": "6.9 per nm², or 8/9 for each (1×1) cell of the unreconstructed face", "r²SCAN+rVV10": -1.37, "RPA": -1.21, "RPA+rSE": -1.29}, {"member": "10.4 per nm², or 4/3 for each (1×1) cell of the unreconstructed face", "r²SCAN+rVV10": -1.49, "RPA": -1.36, "RPA+rSE": -1.43}], "agreement": {"margin": 0.03, "all methods": {"on_each_member's_sign": {"agree": 5, "disagree": 0}, "on_each_pair's_order": {"agree": 10, "disagree": 0}}, "RPA against r²SCAN+rVV10": {"on_each_member's_sign": {"agree": 5, "disagree": 0}, "on_each_pair's_order": {"agree": 10, "disagree": 0}, "mean_difference": 0.154, "mean_absolute_difference_as_percent_of_the_mean_size": 14.3, "mean_absolute_difference_in_changes_between_members_as_percent_of_their_mean_size": 3.4}, "RPA+rSE against r²SCAN+rVV10": {"on_each_member's_sign": {"agree": 5, "disagree": 0}, "on_each_pair's_order": {"agree": 10, "disagree": 0}, "mean_difference": 0.04, "mean_absolute_difference_as_percent_of_the_mean_size": 5.9, "mean_absolute_difference_in_changes_between_members_as_percent_of_their_mean_size": 12.1}}}, {"quantity": "the energy to take off SiCl₃(g), in eV", "methods_and_checks": ["r²SCAN+rVV10. Each value is one local removal from the lowest structure that a search found, with ligands from within 5 Å. What stays behind was only relaxed, so a value is an upper bound, and can jump by several eV between members with the atom that was within reach and how well its hole heals. All the methods share those structures, so their agreement doesn't make such a jump a trend in etching. None has been checked against a measurement. RPBE, rev-vdW-DF2 and HSE06 are single points on the r²SCAN+rVV10 structures and lattice, and of those only rev-vdW-DF2 has dispersion. The cell keeps the untreated lattice, so a modified layer can be strained. Energies have no zero-point, thermal or spin–orbit terms, and none is a barrier."], "members": [{"member": "3.5 per nm², or 4/9 for each (1×1) cell of the unreconstructed face", "note": "Bonds cut: 1 Si–Si. It had 3 of its 3 ligands already. Its own record lists a doubt.", "r²SCAN+rVV10": 2.23, "RPBE": 1.26, "rev-vdW-DF2": 2.22, "HSE06": 1.78}, {"member": "6.9 per nm², or 8/9 for each (1×1) cell of the unreconstructed face", "note": "Bonds cut: 1 Si–Si and 2 Si–Cl. It had 3 of its 3 ligands, but by the net change it left 1 of those behind, and took 1 from other atoms. With the rest in its lowest known form it would be 2.56 eV in r²SCAN+rVV10.", "r²SCAN+rVV10": 2.66, "RPBE": 1.52, "rev-vdW-DF2": 2.65, "HSE06": 2.15}], "agreement": {"margin": 0.03, "all methods": {"on_each_member's_sign": {"agree": 2, "disagree": 0}, "on_each_pair's_order": {"agree": 1, "disagree": 0}}, "RPBE against r²SCAN+rVV10": {"on_each_member's_sign": {"agree": 2, "disagree": 0}, "on_each_pair's_order": {"agree": 1, "disagree": 0}, "mean_difference": -1.06, "mean_absolute_difference_as_percent_of_the_mean_size": 43.1, "mean_absolute_difference_in_changes_between_members_as_percent_of_their_mean_size": 39.5}, "rev-vdW-DF2 against r²SCAN+rVV10": {"on_each_member's_sign": {"agree": 2, "disagree": 0}, "on_each_pair's_order": {"agree": 1, "disagree": 0}, "mean_difference": -0.01, "mean_absolute_difference_as_percent_of_the_mean_size": 0.4, "mean_absolute_difference_in_changes_between_members_as_percent_of_their_mean_size": 0.0}, "HSE06 against r²SCAN+rVV10": {"on_each_member's_sign": {"agree": 2, "disagree": 0}, "on_each_pair's_order": {"agree": 1, "disagree": 0}, "mean_difference": -0.48, "mean_absolute_difference_as_percent_of_the_mean_size": 19.6, "mean_absolute_difference_in_changes_between_members_as_percent_of_their_mean_size": 14.0}}}]}